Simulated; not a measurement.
{"formula": "K2ZnSb(SH)S3", "space_group": "P-1", "property": "point defect", "of": {"defect": "Cl on S's site", "site": ["S", "2i", 0.0062, 0.8049, 0.2948]}, "method": {"name": "HSE06 supercell at one k-point, with the atoms held where r²SCAN left them after a search in PBEsol, and corrected for its size", "program": "VASP 6.6.1, with our DFT code for the band gap and the permittivities, and pydefect 0.10.1 for the correction"}, "notes": ["Only the nearest neighbours are listed, so longer bonds may be left out.", "The remaining notes are on the crystal's structure and ground state.", "The gap in r²SCAN is typically 20 to 30% too narrow, by our tests."], "caution": "Some of these results are doubtful; see the notes after them.", "values": {"host_band_gap_eV": 3.69, "stable_charges": [1, 0, -1], "transition_levels": [{"charges": "+1/0", "above_valence_band_eV": 2.03, "below_conduction_band_eV": 1.66}, {"charges": "0/-1", "above_valence_band_eV": 2.33, "below_conduction_band_eV": 1.36}]}, "structure": {"cell": {"a": 7.101, "b": 7.383, "c": 8.703, "alpha": 78.2, "beta": 89.04, "gamma": 86.51}, "sites": [["K", "2i", 0.205, 0.154, 0.0563], ["K", "2i", 0.268, 0.8866, 0.5828], ["Zn", "2i", 0.2617, 0.6241, 0.2147], ["Sb", "2i", 0.2523, 0.395, 0.6188], ["H", "2i", 0.4009, 0.6319, 0.9069], ["S", "2i", 0.0062, 0.8049, 0.2948], ["S", "2i", 0.2192, 0.6129, 0.9501], ["S", "2i", 0.3041, 0.3216, 0.3589], ["S", "2i", 0.4956, 0.1804, 0.7573]], "relaxed_in": "r²SCAN", "starting_structure": "a calculated one from the Open Quantum Materials Database"}, "ground_state": {"method": "r²SCAN", "program": "our DFT code", "energy_above_hull_meV_per_atom": 0, "magnetic_order": "none"}, "notes_on_the_results": {"notes": ["Charges from +3 to −1 were calculated, in a supercell of 54 atoms whose images lie 10.6 Å apart. There, at one mean-value k-point, away from Γ, VASP relaxed 19 defect structures with PBEsol, and then, with r²SCAN, the best at each charge that the defect held. A relaxation stops, often at its first step in the second functional, once it is predicted to gain under 4 meV more in the first or 8 meV in the second, and that gain is counted. One that runs out of steps may have up to 50 meV left. The size correction (after Kumagai and Oba) uses a static permittivity of 6.4 to 9.7 by axis. Of three sites it is on the one that is lowest at a charge of +1, by 0.09 and 0.11 eV in PBEsol. Its other charges were started only there, and on another site its levels may differ. Of the four sites that S has, only three were calculated.", "VASP then ran HSE06 on three of the defect's structures and on the perfect cell, with the atoms held. Those are the states that were stable in r²SCAN or might become so, and the hybrid hasn't tested any other charge. The valence-band top is the perfect cell's highest level, moved by r²SCAN's step from its k-point to the true top, and the gap of 3.7 eV is HSE06's by our DFT code. These values leave out spin–orbit coupling, which narrows the ground state's gap by 0.03 eV.", "As the Fermi level rises through the gap, the defect's charge goes from +1 to 0, then −1. (+1/0) lies 2.03 eV above the valence-band top and 1.66 eV below the conduction-band bottom. (0/−1) lies 2.33 eV above the valence-band top and 1.36 eV below the conduction-band bottom.", "Counting from the valence-band top, the study from r²SCAN's energies, in the same gap, has (+1/0) at 1.93 eV; (0/−1) at 2.33 eV.", "At a charge of +1, it has 1 Zn at 2.49 Å and 1 Sb at 2.99 Å, where S had 1 Zn at 2.37 Å and 1 Sb at 2.44 Å. At a charge of 0, with one unpaired electron and 60% of the atoms' spin on one Sb, it has 1 Zn at 2.41 Å, where S had 1 Zn at 2.37 Å and 1 Sb at 2.44 Å (of which 1 Sb is now 3.42 Å away), and one Sb atom has moved 0.8 Å away from the defect's site. At a charge of −1, it has 1 Zn at 2.39 Å, where S had 1 Zn at 2.37 Å and 1 Sb at 2.44 Å (of which 1 Sb is now 3.70 Å away), and lies 0.3 Å off the site, and one Sb atom has moved 1.1 Å away from the defect's site.", "HSE06 often makes so wide a gap too narrow, by a few tenths of an eV or, in the widest, by over 2 eV, so levels may lie further from one edge or both than is given, and one just inside the true gap may be missed."], "on_the_method": {"known_error": "Twenty donors' levels were 0.13 eV from measured ones on average, but the eight deeper than 0.1 eV were 0.3 off and the worst 1.2."}}, "run_times": {"this_property": ["Our DFT code, r²SCAN single point (18 atoms, 24 k-points): 14 s on 4 vCPUs (AMD EPYC).", "Our DFT code, HSE06 single point with band energies (18 atoms, 18 k-points, bands at 5 k-points): 3.5 min on 16 vCPUs (AMD EPYC).", "Our DFT code, r²SCAN single point with band energies (18 atoms, 48 k-points, bands at 4 k-points): 6 s on 16 vCPUs (AMD EPYC).", "Our DFT code, r²SCAN DFPT Γ-point phonons, permittivity and Born charges with their ground state (18 atoms, 24 k-points, further k-points of its own for the field's response): 75 s on 16 vCPUs (AMD EPYC).", "pydefect, finite-size charge corrections, 20 runs: 2 to 3 s each on 4 vCPUs (AMD EPYC), summing to 51 s.", "Its runs, timed or not, include those on the perfect crystal, and the semilocal search for the defect's structures."]}}